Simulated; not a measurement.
{"formula": "HgZn3Te4", "space_group": "Pmn2_1", "property": "point defect", "of": {"defect": "Al on Zn's site", "site": ["Zn", "2a", 0, 0.8273, 0.4953]}, "method": {"name": "r²SCAN+rVV10 supercell at one k-point, searched from several starting structures in PBEsol, corrected for its size, and set against HSE06's band edges", "program": "VASP 6.6.1, with our DFT code for the band edges and the permittivity, and pydefect 0.10.1 for the correction", "known_error": "Twenty donors' levels were 0.15 eV from measured ones on average, but the seven deeper than 0.1 eV were 0.4 off and the worst 1.4; formation energies were 0.5 eV off for Schottky and Frenkel pairs, nearly all in halides, and a like calculation of neutral oxygen vacancies was 0.8 eV off."}, "notes": ["Charges from +1 to −1 were calculated, in a supercell of 48 atoms whose images lie 10.4 Å apart. There, at one mean-value k-point, away from Γ, VASP relaxed twelve defect structures with PBEsol, and then, with r²SCAN+rVV10, the best at each charge that the defect held. A relaxation stops, often at its first step in the second functional, once it is predicted to gain under 4 meV more in the first or 8 meV in the second, and that gain is counted. One that runs out of steps may have up to 50 meV left. The size correction (after Kumagai and Oba) uses a static permittivity of 11.6 to 12.3 by axis. Of two sites it is on the one that is lowest at a charge of +1, by 0.01 eV in PBEsol. Its other charges were started only there, and on another site its levels may differ.", "Only the nearest neighbours are listed, so longer bonds may be left out.", "The remaining notes are on the crystal's structure and ground state.", "Without spin–orbit coupling, a narrow gap in r²SCAN+rVV10 of a compound of Sb, Te, Hg or Tl can be too wide as well as too narrow.", "With spin–orbit coupling a gap in r²SCAN+rVV10 is usually too narrow, so it needn't be nearer the real one than the gap without."], "structure": {"cell": {"a": 8.719, "b": 7.549, "c": 7.193}, "sites": [["Hg", "2a", 0, 0.1658, 0], ["Zn", "2a", 0, 0.8273, 0.4953], ["Zn", "4b", 0.2496, 0.335, 0.4935], ["Te", "2a", 0, 0.1617, 0.3906], ["Te", "2a", 0, 0.8155, 0.8617], ["Te", "4b", 0.2388, 0.6594, 0.3604]], "relaxed_in": "r²SCAN+rVV10", "starting_structure": "a calculated one from the Alexandria database"}, "values": {"host_band_gap_eV": 1.64, "stable_charges": [1, -1], "transition_levels": [{"charges": "+1/-1", "above_valence_band_eV": 1.44, "below_conduction_band_eV": 0.2}], "formation_energy_with_fermi_level_at_valence_band_top_eV": {"+1": -0.46, "-1": 2.43}, "formation_energy_with_fermi_level_in_mid_gap_eV": 0.36, "growth_for_these_energies": {"favours_the_defect": "most", "chemical_potentials_from_elements_at_0_K_eV": {"Al": -0.95, "Zn": -0.75}, "in_equilibrium_with": ["the phases into which the crystal would decompose, in its place", "elemental Hg", "solid HgTe from the Materials Project", "solid ZnTe from the Materials Project", "solid HgAl₂Te₄ from the Materials Project"]}}, "ground_state": {"method": "r²SCAN+rVV10", "program": "our DFT code", "energy_above_hull_meV_per_atom": 9, "magnetic_order": "none"}, "notes_on_the_results": {"notes": ["Aligned by the mean electrostatic potential, HSE06's valence-band top lies 0.24 eV below r²SCAN+rVV10's, and its conduction-band bottom 0.23 eV above r²SCAN+rVV10's, whose gap is 1.18 eV with the supercell's settings. These values leave out spin–orbit coupling, which narrows the ground state's gap by 0.25 eV. Unless it is said below, a deep level stays put while those edges move, so its depth changes by that edge's shift.", "The level (+1/−1) takes more than one electron at once (negative U), and there the charge 0 lies 0.19 eV higher by a hydrogen-like estimate.", "At a charge of +1, it has 4 Te at 2.63 to 2.66 Å, where Zn had 4 Te at 2.63 Å. At a charge of −1, it has 1 Hg at 2.63 Å and 4 Te at 2.65 to 2.77 Å, where Zn had 4 Te at 2.63 Å, and lies 0.3 Å off the site, and one Hg atom has moved 2.1 Å towards the defect's site.", "These energies put the crystal 9 meV per atom above its competing phases of other formulas, which is within the functional's error, so it is taken as level with them, which narrows the chemical potentials' range or fixes them.", "At a charge of −1 the extra electrons spread widely from each of the search's usual starting structures that settled in PBEsol, whose conduction band lies too low. So four distorted starting structures were relaxed again at a k-point where that band lies 0.34 eV higher. The lowest structure that kept those electrons localised was relaxed in r²SCAN+rVV10 at the usual k-point, and kept them there too.", "With the Fermi level less than 0.46 eV above the valence-band top its energy is below zero, so it would form until it had pushed the Fermi level back."]}, "run_times": {"this_property": ["Our DFT code, r²SCAN single point, 2 runs (16 atoms): 12 s (24 k-points) and 52 s (96 k-points) on 4 vCPUs.", "Our DFT code, r²SCAN single point with band energies (16 atoms, 24 k-points, bands at 54 k-points): 18 s on 16 vCPUs (AMD EPYC).", "Our DFT code, r²SCAN single point with band energies, 2 runs (16 atoms): 21 s (54 k-points, bands at 4 k-points) and 34 s (24 k-points, bands at 9 k-points) on 4 vCPUs.", "Our DFT code, HSE06 single point with band energies (16 atoms, 36 k-points, bands at 2 k-points): 2.8 min on 32 vCPUs (AMD EPYC).", "Our DFT code, r²SCAN DFPT Γ-point phonons, permittivity and Born charges with their ground state (16 atoms, 48 k-points, 180-point k-mesh for the density and further k-points of its own for the field's response): 13 min on 16 vCPUs (Intel Xeon).", "pydefect, finite-size charge corrections, 12 runs: 2 to 3 s each on 4 vCPUs (AMD EPYC), summing to 31 s.", "Its runs, timed or not, include those on the perfect crystal, and any on an element, but not those behind its hull of competing phases."]}}